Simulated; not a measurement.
{"formula": "W3Al4Ge2", "space_group": "C2", "property": "electric field gradients and quadrupole couplings", "method": {"name": "r²SCAN", "program": "dft", "known_error": "In our tests on 74 crystals, 83 quadrupole couplings of various elements lay typically 10% from the measured ones, and within 25% four times in five, though small ones can be far off."}, "notes": ["The gradients are for atoms at rest. Vzz is the tensor's principal value of largest size. A coupling is the size of eQVzz/h, for the isotope's tabulated quadrupole moment Q (Stone, IAEA, INDC(NDS)-0833, 2021). A site's number counts its element's sites in the structure's order.", "Spin–orbit coupling is left out, which can move the gradients at and beside W. In our tests it moved some heavy elements' by next to nothing, and Bi's in Bi₂Se₃ by over half.", "We haven't compared a gradient at W1 and W2 with measurement, so the known error doesn't cover it."], "caution": "Some of these results are doubtful; see the notes after them.", "structure": {"cell": {"a": 4.826, "b": 8.36, "c": 6.69, "beta": 90.14}, "sites": [["W", "2a", 0, 0, 0], ["W", "4c", 0.2265, 0.7728, 0.6594], ["Al", "2a", 0, 0.3332, 0], ["Al", "2a", 0, 0.666, 0], ["Al", "4c", 0.2363, 0.1026, 0.6691], ["Ge", "4c", 0.2287, 0.44, 0.6705]], "relaxed_in": "r²SCAN", "starting_structure": "a calculated one from the Materials Project"}, "values": {"sites": {"W1": {"Vzz_1e21_V_per_m2": -19.0, "asymmetry": 0.4}, "W2": {"Vzz_1e21_V_per_m2": -11.6, "asymmetry": 0.57}, "Al1": {"Vzz_1e21_V_per_m2": -2.4, "asymmetry": 0.63, "Vzz_axis": "at 76° to its shortest bond (to Ge)", "isotope": "27Al", "quadrupole_coupling_size_MHz": 8.52, "highest_NQR_line_MHz": 2.4}, "Al2": {"Vzz_1e21_V_per_m2": -0.91, "asymmetry": 0.67, "Vzz_axis": "at 62° to its shortest bond (to Al)", "isotope": "27Al", "quadrupole_coupling_size_MHz": 3.23, "highest_NQR_line_MHz": 0.904}, "Al3": {"Vzz_1e21_V_per_m2": -2.77, "asymmetry": 0.26, "Vzz_axis": "at 67° to its shortest bond (to Al)", "isotope": "27Al", "quadrupole_coupling_size_MHz": 9.82, "highest_NQR_line_MHz": 2.91}, "Ge": {"Vzz_1e21_V_per_m2": -5.98, "asymmetry": 0.2, "isotope": "73Ge", "quadrupole_coupling_size_MHz": 28.3, "highest_NQR_line_MHz": 4.71}}}, "ground_state": {"method": "r²SCAN", "program": "dft", "energy_above_hull_meV_per_atom": 39, "magnetic_order": "none"}, "notes_on_the_results": {"notes": ["By Löwdin's projections, Al1's p orbital along the axis of Vzz holds 0.83 electrons, and the two across it 0.68 each on average; Al2's p orbital along the axis of Vzz holds 0.79 electrons, and the two across it 0.75 each on average; Al3's p orbital along the axis of Vzz holds 0.83 electrons, and the two across it 0.69 each on average. These counts move charge from anions to cations, so they compare only between sites with like neighbours, and to about 0.03 electron. In our tests an imbalance of under 0.2 electron followed the gradient poorly.", "At W1, W2 and Ge, a coarser mesh of k-points may change the gradient by up to a quarter, or by 0.04 × 10²¹ V/m² where it is small."]}, "run_times": {"this_property": ["r²SCAN single point with electric field gradients, 2 runs (9 atoms): 23 s (1,521 k-points) and 42 s (2,880 k-points) on 16 vCPUs (AMD EPYC).", "r²SCAN single point (9 atoms, 600 k-points): 16 s on 16 vCPUs (AMD EPYC).", "Together these used 22 vCPU-minutes."]}}